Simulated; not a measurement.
{"formula": "TlBiS2", "space_group": "R-3m", "property": "relaxed structure and ground state", "method": {"name": "RPBE", "program": "dft", "in_general": "The crystal is relaxed with density functional theory in a plane-wave PAW code, using RPBE, a GGA functional, with spin. DFT starts from a learned potential's guess (PET-MAD or PET-OMat) where that lies near the starting structure, and from the starting structure too where the guess goes far. A few collinear magnetic orders are tried wherever a moment survives, and the relaxation keeps the starting symmetry unless such an order lowers it. All this is at 0 K, for perfectly ordered crystals, without zero-point energy, spin–orbit coupling, a Hubbard U or long-range dispersion forces.", "caveats": ["Spin–orbit coupling, which is left out, may narrow or close this gap. In our tests on 266 insulators with bismuth, pooled over methods from PBE and r²SCAN to hybrids and G₀W₀, it took 0.45 eV off the gap in the median, and up to 1.7."]}, "values": {"volume_Å3_per_atom": 29.24, "density_g_per_cm3": 6.78, "formation_energy_eV_per_atom": -0.392, "band_gap_eV": 0.76, "least_direct_gap_eV": 0.76, "magnetic_order": "none"}, "structure": {"cell": {"a": 4.209, "c": 22.864}, "sites": [["Tl", "3a", 0, 0, 0], ["Bi", "3b", 0, 0, 0.5], ["S", "6c", 0, 0, 0.2352]], "relaxed_in": "RPBE", "starting_structure": "a measured one from the Crystallography Open Database", "before_relaxation": {"space_group": "R-3m", "cell": {"a": 4.104, "c": 21.872}, "sites": [["Tl", "3a", 0, 0, 0], ["Bi", "3b", 0, 0, 0.5], ["S", "6c", 0, 0, 0.2376]]}}, "measured": ["Measured at 295 K: a = 4.104 Å and c = 21.872 Å (Teske and Bensch, Acta Crystallographica E, 2006; COD 2209681). The relaxed volume is 9.9% larger. In the measured cell, the relaxed fractional coordinates put every atom within 0.06 Å of its measured place."], "notes_on_the_results": {"notes": ["Relaxed TlBiS₂: space group R-3m, 4 atoms in the primitive cell, 29.24 Å³ per atom, 6.78 g/cm³", "Neighbours: Tl has 6 S at 3.31 Å [TlS₆ octahedron, angles 79 to 101°]. Bi has 6 S at 2.89 Å [BiS₆ octahedron, angles 87 to 93°]. S has 3 Bi at 2.89 Å and 3 Tl at 3.31 Å.", "Formation energy: −0.392 eV per atom, from hcp Tl (space group P6_3/mmc), rhombohedral Bi (space group R-3m) and orthorhombic S₈ (space group Fddd).", "Magnetism: no moments survive from a start with parallel spins.", "Band gap (RPBE): 0.76 eV, direct, at Γ. Spin–orbit coupling, which is left out, may narrow or close this gap. In our tests on 266 insulators with bismuth, pooled over methods from PBE and r²SCAN to hybrids and G₀W₀, it took 0.45 eV off the gap in the median, and up to 1.7."]}, "run_times": {"this_calculation": ["RPBE single point (4 atoms, 100 k-points, spin-polarised): 3 s on 4 vCPUs (AMD EPYC).", "RPBE relaxation, 2 runs (4 atoms): 4 s (196 k-points, 6 steps) and 5 s (392 k-points, 4 steps) on 4 vCPUs (AMD EPYC).", "RPBE single point with band energies, 2 runs (4 atoms, 242 k-points): 3 s (bands at 3 k-points) and 5 s (bands at 150 k-points) on 4 vCPUs (AMD EPYC).", "Together these used 80 vCPU-seconds."]}}